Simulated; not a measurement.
{"formula": "Mg3BN3", "space_group": "P6_3/mmc", "property": "spin–orbit splittings at the band edges", "method": {"name": "r²SCAN with spin–orbit coupling", "program": "dft", "known_error": "In our tests on 11 semiconductors with no atom heavier than tellurium, r²SCAN's split-off energies were typically 5% under the measured ones (in Carrier and Wei, arXiv:cond-mat/0403409), while its gaps are usually too narrow, and its spin splittings have had only one test against measurement (Sakano et al., arXiv:1205.3005)."}, "notes": ["The bands, and so the gap, were made self-consistent with spin–orbit coupling, with no atom moved.", "The crystal has an inversion, which with time reversal keeps every level twofold, so no band's spins are split.", "The remaining notes are on the crystal's structure and ground state.", "The gap in r²SCAN is typically 20 to 30% too narrow, by our tests."], "caution": "The crystal's structure or ground state is in some doubt; see the notes after the results.", "values": {"r²SCAN_gap_without_the_coupling_eV": 1.83, "r²SCAN_gap_with_the_coupling_eV": 1.82, "valence_top_at": "Γ", "conduction_bottom_at": "Γ", "valence_spin_splitting_meV": 0, "valence_spin_splitting_coefficient_α_eV_Å": 0, "conduction_spin_splitting_meV": 0, "conduction_spin_splitting_coefficient_α_eV_Å": 0}, "structure": {"cell": {"a": 3.535, "c": 16.005}, "sites": [["Mg", "2b", 0, 0, 0.25], ["Mg", "4f", "1/3", "2/3", 0.1227], ["B", "2a", 0, 0, 0], ["N", "2c", "1/3", "2/3", 0.25], ["N", "4e", 0, 0, 0.0837]], "relaxed_in": "r²SCAN", "starting_structure": "a measured one from the Crystallography Open Database"}, "ground_state": {"method": "r²SCAN", "program": "dft", "energy_above_hull_meV_per_atom": 16, "magnetic_order": "none"}, "notes_on_the_results": {"notes": ["Without the coupling, neither edge is a threefold level that lies clear of the other bands, so no split-off energy is given.", "The remaining notes are on the crystal's structure and ground state.", "Only estimates put some other structures of this formula higher, so one may still be lower. They rest partly on a stored DFT result in the DFT code's r²SCAN+rVV10, shifted by a fit to the scale of the DFT code's r²SCAN, and partly on a structure that a learned potential relaxed, and DFT didn't."]}, "run_times": {"this_property": ["r²SCAN+SOC single point with band energies (14 atoms, 98 k-points, with a search for the band edges): 45 s on 16 vCPUs (Intel Xeon)."]}}